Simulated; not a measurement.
{"material": "amorphous B₇₄N₂₆ at 3.061 g/cm³", "nominal_atomic_percent": {"B": 74.0, "N": 26.0}, "how_its_cells_were_made": "Learned potentials (NEPs) cooled 6 melts of about 100 atoms (starting temperature 3800 to 4600 K) at 8.7 to 36 K/ps, at the stated density. Of several coolings of each, the amorphous one of lowest energy was annealed by the learned potential PET-MAD. The amorphous ones were 6 from NEP89. VASP, in r²SCAN+rVV10 without spin, then relaxed each glass's atoms at 0 K. Springs hindered gas molecules from forming while it was hot. The density is an input. So fast a quench leaves far more dangling bonds than a real film has, and the composition may really crystallise or unmix.", "cell": "Number 1 of 6. One cell's values scatter about the glass's.", "atoms_in_the_cell": {"B": 74, "N": 26}, "structure": {"method": "A learned potential's quench, last relaxed in r²SCAN+rVV10 by our DFT code.", "cubic_cell_side_angstrom": 8.579, "positions_angstrom": {"B": [[1.95, 3.07, 5.18], [7.01, 0.21, 3.82], [0.43, 3.65, 3.11], [6.12, 4.17, 0.36], [5.52, 3.92, 3.93], [8.04, 4.89, 2.42], [7.12, 1.97, 1.74], [0.88, 5.08, 3.67], [6.49, 1.38, 0.31], [0.93, 2.24, 7.93], [3.86, 7.96, 7.11], [0.73, 2.1, 2.57], [0.3, 3.84, 4.84], [5.29, 4.64, 2.34], [1.22, 5.22, 5.42], [5.43, 2.04, 1.41], [3.25, 6.4, 4.04], [1.64, 8.09, 4.54], [8.27, 3.21, 1.58], [7.99, 6.29, 1.39], [1.6, 0.04, 0.56], [5.37, 0.02, 3.54], [3.77, 3.2, 7.38], [0.38, 6.46, 2.76], [6.64, 4.96, 3.29], [0.69, 6.68, 4.44], [6.42, 6.18, 4.51], [8.09, 0.8, 2.6], [3.8, 3.96, 0.52], [2.71, 5.62, 6.29], [1.35, 7.62, 6.85], [0.25, 6.54, 6.09], [8.13, 4.66, 6.02], [2.78, 5.92, 8.22], [1.87, 6.49, 1.96], [8.08, 4.07, 7.81], [4.53, 0.77, 2.16], [0.64, 2.31, 4.45], [0.89, 0.9, 3.62], [6.32, 7.26, 3.27], [3.85, 7.97, 1.19], [5.03, 7.53, 2.25], [7.83, 7.73, 2.45], [6.77, 4.56, 4.93], [7.51, 0.27, 1.13], [2.48, 0.13, 3.01], [1.67, 4.29, 0.43], [0.43, 6.43, 0.11], [5.84, 7.45, 8.54], [5.13, 6.38, 5.64], [6.54, 7.18, 1.53], [0.07, 0.96, 5.75], [2.18, 2.74, 6.84], [3.13, 1.55, 7.79], [5.04, 2.13, 5.58], [2.24, 2.14, 1.7], [6.63, 5.35, 1.49], [2.65, 1.17, 6.17], [2.56, 4.28, 7.52], [5.97, 4.23, 6.5], [4.18, 4.27, 4.91], [4.28, 8.57, 4.76], [4.21, 5.91, 1.92], [5.41, 5.78, 8.36], [2.47, 4.27, 2.92], [4.7, 1.08, 0.11], [6.88, 2.02, 7.46], [5.97, 1.57, 3.06], [8.04, 0.11, 8.06], [6.22, 0.06, 6.28], [3.72, 2.18, 3.92], [7.13, 6.5, 6.82], [8.41, 5.59, 7.36], [7.63, 7.14, 5.14]], "N": [[1.48, 0.22, 5.88], [8.36, 1.43, 7.22], [4.02, 5.54, 0.4], [1.68, 5.82, 0.64], [2.94, 5.75, 2.78], [3.08, 7.83, 4.11], [1.95, 1.42, 0.33], [5.29, 2.46, 3.99], [0.39, 3.46, 0.24], [2.73, 6.97, 7.11], [4.5, 8.16, 8.45], [5.08, 3.49, 1.2], [5.75, 5.69, 6.87], [3.75, 1.33, 5.19], [7.46, 0.05, 5.22], [5.96, 1.47, 6.44], [0.76, 7.89, 8.22], [6.86, 7.85, 7.47], [3.03, 3.51, 4.18], [2.6, 3.62, 1.5], [3.81, 5.69, 5.21], [3.24, 1.38, 2.69], [4.67, 3.47, 6.2], [2.37, 7.95, 1.64], [6.72, 3.56, 7.68], [4.85, 7.87, 5.98]]}}, "density": {"method": "It's an input.", "g_per_cm3": 3.06}, "pressure": {"method": "The static pressure at that density, in r²SCAN+rVV10 by our DFT code.", "known_error": "It was within 1.5 GPa of VASP's in 19 films. It depends on the quench, and isn't a prediction of a deposited film's stress.", "caution": "Some of these results are doubtful; see the notes after them.", "gpa": 21.0, "notes_on_the_results": {"caution": ["At this density the quenched network is strongly compressed, so the values below aren't those of a film that is free of stress."]}}, "thermal_conductivity": {"method": "Calculated by the harmonic theory of Allen and Feldman, in r²SCAN+rVV10 without spin, by our plane-wave PAW DFT code. That relaxed the cell's atoms again at its volume, to 0.003 eV/Å, and found its force constants by perturbation theory, at 500 eV and the k-point (¼, ¼, ¼). They were interpolated to 4×4×4 wavevectors. The long-ranged forces of the Born charges are left out in this cell, and the levels there are smeared by 0.05 eV. A mode's diffusivity sums its couplings to the others by the heat flux, and we gave that sum's delta function a Gaussian's standard deviation of 2.5 meV, which is four spacings of the lower half of the modes. The modes have Bose–Einstein statistics, and the structure is frozen at every temperature. Anharmonicity, the long free paths of sound waves, any electrons' heat and a film's interfaces are left out.", "known_error": "It failed its check, and can read far too low. For 17 films of silicon nitride, silicon and carbon at room temperature, it gave a median 0.7 of the measured value, and 0.4 to 1.0 for eight in ten. It told them apart no better than one constant does. Hydrogenated silicon came out at a third of the measured value, and a bulk diamond-like carbon at under a tenth. Three carbon films read 0.8 to 1.5 at room temperature, and 0.4 to 0.9 at 100 K.", "cautions": ["Some of these results are doubtful; see the notes after them."], "at_300_k_w_per_m_k": 2.25, "along_x_y_and_z_at_300_k_w_per_m_k": [2.03, 2.35, 2.37], "by_temperature_w_per_m_k": {"100 K": 0.484, "150 K": 0.962, "200 K": 1.45, "250 K": 1.89, "300 K": 2.25, "400 K": 2.77, "500 K": 3.09, "600 K": 3.31}, "notes_on_the_results": {"cautions": ["In this cell, halving or doubling the Gaussian changes the value at 300 K by 10%.", "In this cell, halving or doubling the Gaussian changes the value at 100 K by 33%.", "Its response to a field was very uneven, or off by over 10% by the program's estimate, so it was run again without the field."]}}, "run_times": ["r²SCAN+rVV10 relaxation, perturbation theory with a field and Allen–Feldman sums in our DFT code (100 atoms): 351 s on 16 vCPUs (AMD EPYC).", "r²SCAN+rVV10 relaxation, perturbation theory and Allen–Feldman sums in our DFT code (100 atoms): 227 s on 16 vCPUs (AMD EPYC)."]}